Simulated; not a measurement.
{"formula": "CaBi2S4", "space_group": "Cmcm", "property": "orbital make-up of the electronic states", "method": {"name": "r²SCAN+rVV10, with Löwdin's projections of the states", "program": "our DFT code", "known_error": "In our tests on 61 crystals, our DFT code and VASP agreed within 0.05 eV on a centre and 1 point on a share nine times in ten, but another choice of orbitals often changes a share by 10 to 60% of itself, and typically moves a centre by 0.1 eV, or by 0.3 for an early metal's d and 0.7 for a metal's p."}, "notes": ["Our DFT code projects the states on free atoms' orbitals, made orthogonal by Löwdin's method, and our own script averages over energy, so counts and shares are approximate.", "A shell's centre is the mean energy of the middle 80% of its filled states, over all its element's atoms, and its marks are the means around their 10% and 90% points. Its count includes its share of the bonds, so a formally empty shell has one too.", "Energies are from the valence-band top, and states are counted down to −17 eV. A shell may have gaps between its marks, so its centre is a mean and needn't be a level. Weight in a distant band can pull a mark far out, and the centre too.", "The shares of the highest filled and the lowest empty state are means over any states that are degenerate with them. Those within 0.3 eV can differ, since a flatter band nearby can outweigh that state.", "The rest of the states lies in shells that aren't named, such as most elements' outer s, or in no orbital, as between the atoms. Most metals' empty p shells aren't projected on, so their neighbours' counts and shares take in part of that weight.", "The empty d shell of Ca is projected on for the shares, and not for the counts.", "The d shell of Ca is wide enough to take in part of the neighbours' states, so its weight in the filled states can be too high.", "These states are calculated without spin–orbit coupling, which would split Bi 6p, and could mix or swap the make-up of the band edges.", "The remaining notes are on the crystal's structure and ground state.", "Without spin–orbit coupling, the gap in r²SCAN+rVV10 of a compound of Pb, Bi or Po can be far wider than the real one, as it is in PbTe and Bi₂Te₃.", "With spin–orbit coupling a gap in r²SCAN+rVV10 is usually too narrow, so it needn't be nearer the real one than the gap without."], "structure": {"cell": {"a": 3.94, "b": 13.119, "c": 13.495}, "sites": [["Ca", "4c", 0, 0.1151, 0.25], ["Bi", "8f", 0, 0.366, 0.0739], ["S", "4a", 0, 0, 0], ["S", "4c", 0, 0.4659, 0.25], ["S", "8f", 0, 0.2766, 0.6217]], "relaxed_in": "r²SCAN+rVV10", "starting_structure": "a calculated one from the Alexandria database"}, "values": {"filled_shells": {"Bi 6s": {"electrons_per_atom": 2.0, "centre_eV": -10.0, "lower_mark_eV": -13.6, "upper_mark_eV": -2.5}, "Bi 6p": {"electrons_per_atom": 2.1, "centre_eV": null, "lower_mark_eV": null, "upper_mark_eV": -2.2}, "S 3p": {"electrons_per_atom": 4.9, "centre_eV": -2.24, "lower_mark_eV": -4.6, "upper_mark_eV": -0.7}}, "shares_within_0.3_eV_of_the_valence_band_top_percent": {"S 3p": 79, "Bi 6s": 14, "Bi 6p": 2, "Ca 3d": 2, "the rest": 2}, "shares_within_0.3_eV_of_the_conduction_band_bottom_percent": {"Bi 6p": 63, "S 3p": 12, "Ca 3d": 4, "Bi 6s": 1, "the rest": 20}, "shares_of_the_highest_filled_state_percent": {"S 3p": 82, "Bi 6s": 14, "Bi 6p": 2, "Ca 3d": 1, "the rest": 1}, "shares_of_the_lowest_empty_state_percent": {"Bi 6p": 73, "S 3p": 4, "Bi 6s": 1, "the rest": 22}}, "ground_state": {"method": "r²SCAN+rVV10", "program": "our DFT code", "energy_above_hull_meV_per_atom": 49, "magnetic_order": "none"}, "notes_on_the_results": {"notes": ["Part of Bi 6p lies far down, among the s bands, which pull its lower mark down to −12.5 eV, and can pull its centre too, which comes out at −4.66 eV, so neither is given as a value."]}, "run_times": {"this_property": ["Our DFT code, r²SCAN+rVV10 single point with density of states, 2 runs (14 atoms, 147 k-points, 1,125-point k-mesh for the density of states): 36 to 41 s each on 16 vCPUs (AMD EPYC).", "Of these, the runs added for the analysis of the shells (methods run: r²SCAN+rVV10) used 9.6 vCPU-minutes.", "Of these, the runs added for the analysis of the band edges (methods run: r²SCAN+rVV10) used 11 vCPU-minutes.", "A calculation may also rest on runs that weren't added for it."]}}